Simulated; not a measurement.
{"formula": "La2CoGaO6", "space_group": "R-3", "property": "refractive index and optical absorption", "method": {"name": "r²SCAN+U by independent particles, moved to HSE06's gap, without excitons, local fields, phonons or spin–orbit coupling", "program": "dft"}, "notes": ["r²SCAN+U misplaces the f levels of La, so the transitions from or to them are unreliable.", "The onsets share the error of HSE06's gap. In our tests on eight compounds of Cr, Fe, Co or Ni without moments, HSE06's gap was always wider than the measured one, by 0.5 to 2.3 eV, about as much as it lay above plain r²SCAN's.", "Coordinates of k are in the reciprocal axes of the conventional cell.", "The remaining notes are on the crystal's structure and ground state.", "In a compound of low-spin Fe, Co or Ni without moments, the gap in r²SCAN+U can be too wide as well as too narrow."], "caution": "Some of these results are doubtful; see the notes after them.", "structure": {"cell": {"a": 5.466, "c": 13.174}, "sites": [["La", "6c", 0, 0, 0.2495], ["Co", "3a", 0, 0, 0], ["Ga", "3b", 0, 0, 0.5], ["O", "18f", 0.0041, 0.4488, 0.7493]], "relaxed_in": "r²SCAN+U (U = 2.3 eV on Co)", "starting_structure": "a calculated one from the Materials Project"}, "values": {"refractive_index_at_long_wavelengths": 2.21, "electronic_permittivity": 4.89, "refractive_index_at_589_nm": 2.28, "refractive_index_at_589_nm_by_polarisation": {"across c": 2.29, "along c": 2.25}, "birefringence_at_long_wavelengths": 0.038, "birefringence_at_589_nm": 0.041, "abbe_number": 25, "onset_of_direct_absorption_at_1_per_μm_eV": 4.0, "onset_above_band_gap_eV": 0.32, "onset_of_direct_absorption_at_10_per_μm_eV": 4.46, "direct_absorption_at_589_nm_per_μm": 0, "efficiency_of_an_ideal_solar_cell_0.5_μm_thick_by_direct_absorption_percent": 0.1}, "ground_state": {"method": "r²SCAN+U", "program": "dft", "energy_above_hull_meV_per_atom": 0, "magnetic_order": "none"}, "notes_on_the_results": {"notes": ["The shift to HSE06's gap, of 1.26 eV, is probably set by d or f levels. It would then be false for the other transitions, and this spectrum far from the real one.", "Every transition is moved up by 1.26 eV, which makes the least direct gap 3.68 eV, as in HSE06. That is also its band gap.", "The transition across r²SCAN+U's least direct gap, at the zone-boundary point k = (0, 0.5, 1), is forbidden or nearly so: its Kane energy 2|p|²/m is under 0.01 eV. No transition at that point up to 3.0 eV higher has a mean Kane energy of 1 eV.", "Direct absorption that is under 1 per μm, but can still matter in a thick piece, begins at the least direct gap of 3.68 eV.", "The polarisations' onsets lie close together: their spread, from where one reaches 1 per μm to where all do, is 0.06 eV.", "Up to 11 eV, the mean ε₂, smoothed by 0.1 eV, has peaks of 5.3 at 5.0 eV, 5.0 at 7.2 eV and 5.9 at 10.4 eV.", "If this gap lies between the filled and the empty d levels of Co, HSE06 may overstate it, since in pyrite it sets such levels over 1 eV farther apart than GW does (Zhang and Jiang, 2021, Front. Chem. 9, 747972). The onsets would then be too high, and the index too low.", "The remaining notes are on the crystal's structure and ground state.", "The crystal's relaxation began in space group P-1 with 40 atoms in the primitive cell, and ended within 0.03 Å of the higher symmetry of space group R-3."], "on_the_method": {"known_error": "In our test on pyrite, in which so large a shift was set by d levels, this method put the edge of absorption over 1 eV too high."}}, "run_times": {"this_property": ["HSE06 single point with band energies (10 atoms, 108 k-points, bands at 4 k-points): 13 s on 16 vCPUs (AMD EPYC).", "r²SCAN+U single point with independent-particle optics (10 atoms, 7×7×7 k-mesh, 100 bands, k·p interpolation between the k-points): 62 s on 16 vCPUs (Intel Xeon).", "r²SCAN+U single point with independent-particle optics (10 atoms, 7×7×7 k-mesh, 1 k-point for the optics, 44 empty bands): 19 s on 16 vCPUs (Intel Xeon).", "Together these used 25 vCPU-minutes."]}}